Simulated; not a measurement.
{"material": "amorphous Si₅₄P₂₉Ba₁₇ oxide", "nominal_atomic_percent": {"Ba": 5.71, "O": 66.39, "P": 9.75, "Si": 18.15}, "how_its_cells_were_made": "The learned potential PET-MAD-S 1.6 cooled 6 melts of about 102 atoms (starting temperature 3800 to 4400 K) at 83 to 96 K/ps, with its pressure corrected to DFT's, to 45% of their starting temperature, and then to 300 K in a few ps. VASP, in r²SCAN+rVV10 without spin, then relaxed each glass's atoms and volume at 0 K. Springs kept the hot anions from pairing. So fast a quench leaves more disorder than a real glass has, and the composition may really crystallise or unmix.", "cell": "Number 4 of 6. One cell's values scatter about the glass's.", "atoms_in_the_cell": {"Ba": 6, "O": 67, "P": 10, "Si": 18}, "structure": {"method": "A learned potential's quench, last relaxed in r²SCAN+rVV10 by our DFT code.", "cubic_cell_side_angstrom": 11.404, "positions_angstrom": {"Ba": [[11.32, 10.78, 3.72], [5.49, 6.16, 3.37], [9.53, 3.46, 9.47], [4.01, 10.1, 2.26], [5.84, 11.12, 8.8], [7.54, 10.08, 4.96]], "O": [[4.02, 4.82, 5.47], [6.42, 4.52, 8.45], [2.03, 11.23, 0.64], [9.52, 2.06, 7.24], [1.74, 1.64, 7.39], [1.5, 4.92, 11.13], [1.66, 3.5, 9.24], [7.72, 0.22, 7.05], [3.03, 4.44, 2.17], [10.44, 5.46, 0.58], [7.71, 11.21, 0.35], [7.97, 8.93, 1.22], [0.77, 10.34, 9.2], [9.97, 11.03, 10.61], [9.08, 10.84, 2.45], [7.2, 2.17, 2.73], [7.83, 6.64, 8.4], [8.09, 4.23, 4.13], [5.33, 8.05, 1.43], [1.69, 3.78, 6.03], [7.58, 7.63, 3.84], [3.88, 4.21, 10.99], [6.58, 10.54, 2.5], [10.02, 11.08, 7.95], [8.11, 1.06, 9.7], [1.27, 9.73, 6.6], [4.87, 1.12, 3.0], [4.83, 7.85, 5.21], [3.44, 2.19, 5.27], [3.93, 4.1, 8.41], [5.51, 3.3, 4.1], [8.45, 4.14, 1.55], [0.64, 2.05, 4.62], [10.7, 5.79, 8.96], [2.02, 5.8, 4.22], [4.62, 7.17, 7.71], [6.4, 8.77, 7.01], [2.56, 9.61, 4.45], [5.23, 3.25, 1.64], [6.38, 6.29, 6.3], [2.64, 1.13, 9.87], [0.51, 4.07, 2.92], [9.52, 7.87, 9.88], [5.53, 2.24, 9.11], [9.85, 2.5, 3.22], [8.38, 4.67, 6.74], [0.4, 7.31, 10.68], [1.21, 6.4, 1.78], [1.91, 0.33, 5.36], [10.5, 4.11, 5.19], [9.37, 1.8, 0.36], [9.34, 6.41, 5.04], [2.94, 2.11, 0.79], [11.39, 8.08, 8.27], [9.48, 6.47, 2.55], [2.54, 8.46, 8.48], [7.33, 6.42, 1.38], [9.91, 8.56, 3.96], [3.75, 10.47, 6.63], [2.27, 6.35, 6.78], [2.81, 6.1, 9.36], [0.07, 1.43, 9.4], [6.92, 7.86, 10.58], [5.5, 3.05, 6.73], [4.42, 0.2, 11.3], [9.67, 0.14, 5.54], [8.4, 5.67, 10.8]], "P": [[8.8, 0.68, 10.97], [5.66, 2.34, 2.85], [7.86, 10.4, 1.73], [9.06, 7.34, 3.78], [3.01, 0.72, 11.36], [10.86, 7.18, 9.42], [9.19, 0.63, 6.91], [5.27, 3.43, 8.27], [5.53, 7.66, 6.51], [2.54, 10.37, 5.76]], "Si": [[1.17, 9.21, 8.12], [3.7, 3.51, 1.01], [8.84, 5.67, 1.1], [2.66, 4.6, 9.93], [3.04, 6.98, 8.05], [0.52, 6.01, 0.34], [1.56, 1.94, 8.94], [9.08, 4.83, 5.28], [1.86, 2.03, 5.78], [8.12, 6.99, 9.94], [10.89, 11.32, 9.28], [2.41, 5.16, 5.68], [1.67, 5.18, 2.77], [8.46, 3.24, 2.85], [11.11, 3.19, 4.01], [6.77, 7.84, 0.83], [4.55, 3.3, 5.44], [7.22, 5.52, 7.46]]}}, "density": {"method": "The volume that VASP's r²SCAN+rVV10 gave after the learned potential's quench.", "known_error": "It was 4% from the measured density (root mean square) in 45 oxide glasses and dense films.", "g_per_cm3": 3.04}, "thermal_conductivity": {"method": "Calculated by the harmonic theory of Allen and Feldman, in r²SCAN+rVV10 without spin, by our plane-wave PAW DFT code. That relaxed the cell's atoms again at its volume, to 0.003 eV/Å, and found its force constants by perturbation theory, at 500 eV and Γ. They were interpolated to 4×4×4 wavevectors, with the long-ranged forces of the Born charges. A mode's diffusivity sums its couplings to the others by the heat flux, and we gave that sum's delta function a Gaussian's standard deviation of 1.5 meV, which is four spacings of the lower half of the modes. The modes have Bose–Einstein statistics, and the structure is frozen at every temperature. Anharmonicity, the long free paths of sound waves, any electrons' heat and a film's interfaces are left out.", "known_error": "It usually reads low, and it failed its check on films. For about 55 bulk oxide glasses at room temperature, it gave a median 0.8 of the measured value, and 0.65 to 1.1 for eight in ten. About a quarter of those were measured as diffusivities, which we multiplied by our own heat capacities. For 19 oxide and nitride films the median was 0.8 too, but that range was 0.5 to 1.6, and it predicted the changes between one laboratory's films no better than assuming none. In–Zn and In–Ga–Zn oxides read 0.45 to 0.75, and no oxide of Hf or Zr could be checked. Other temperatures are nearly unchecked, and the cold values can be much lower still, as Si₃N₄'s was at 100 K.", "at_300_k_w_per_m_k": 0.583, "along_x_y_and_z_at_300_k_w_per_m_k": [0.584, 0.489, 0.677], "by_temperature_w_per_m_k": {"100 K": 0.311, "150 K": 0.411, "200 K": 0.484, "250 K": 0.54, "300 K": 0.583, "400 K": 0.645, "500 K": 0.686, "600 K": 0.713}}, "dielectric_response": {"method": "Perturbation theory in r²SCAN+rVV10 by our DFT code, on a shifted 2×2×2 mesh, with the ions' part from the harmonic modes at Γ. One soft mode can dominate that part in a cell.", "known_error": "These weren't themselves checked against measurements. In 356 oxide cells both constants were a median 2% above those of a method in VASP, whose static constant erred by about 25% against measured oxides. That one was 1.6 to 1.8 times too high for five of nine films with much La or Zr, and only 0.4 to 0.6 of the four highest measured constants, those of Nb₂O₅, SrTa₂O₆, LaLuO₃ and a bismuth borate.", "electronic_dielectric_constant": 2.39, "static_dielectric_constant": 6.48, "mean_born_charges_e": {"Ba": 2.65, "O": -1.63, "P": 3.36, "Si": 3.3}}, "run_times": ["r²SCAN+rVV10 relaxation, perturbation theory with a field and Allen–Feldman sums in our DFT code (101 atoms): 581 s on 16 vCPUs (AMD EPYC)."]}